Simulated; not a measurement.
{"formula": "AgAuO2", "space_group": "P2_1/c", "property": "point defect", "of": {"defect": "Au on Ag's site"}, "method": {"name": "HSE06 supercell at one k-point, with the atoms held where r²SCAN left them after a search in PBEsol, and corrected for its size", "program": "VASP 6.6.1, with our DFT code for the band gap and the permittivities, and pydefect 0.10.1 for the correction"}, "notes": ["Charges from +4 to 0 were calculated, in a supercell of 64 atoms whose images lie 10.3 Å apart. There, at one mean-value k-point, away from Γ, VASP relaxed twelve defect structures with PBEsol, and then, with r²SCAN, the best at each charge that the defect held. A relaxation stops, often at its first step in the second functional, once it is predicted to gain under 4 meV more in the first or 8 meV in the second, and that gain is counted. One that runs out of steps may have up to 50 meV left. The size correction (after Kumagai and Oba) uses a static permittivity of 8.6 to 17.8 by axis.", "Only the nearest neighbours are listed, so longer bonds may be left out.", "The remaining notes are on the crystal's structure and ground state.", "r²SCAN puts Cu's and Ag's filled d levels too high, so such a compound's gap is typically 0.8 to 1.5 eV too narrow, and can close."], "caution": "Some of these results are doubtful; see the notes after them.", "values": {"host_band_gap_eV": 1.81, "stable_charges": [0], "further_charges_may_be_stable": true, "transition_levels": []}, "structure": {"cell": {"a": 5.663, "b": 3.852, "c": 5.478, "beta": 104.6}, "sites": [["Ag", "2a", 0, 0, 0], ["Au", "2d", 0.5, 0, 0.5], ["O", "4e", 0.3021, 0.2062, 0.7202]], "relaxed_in": "r²SCAN", "starting_structure": "a calculated one from the Materials Project"}, "ground_state": {"method": "r²SCAN", "program": "our DFT code", "energy_above_hull_meV_per_atom": 0, "magnetic_order": "none"}, "notes_on_the_results": {"notes": ["VASP then ran HSE06 on one of the defect's structures and on the perfect cell, with the atoms held. Those are the states that were stable in r²SCAN or might become so, with any other spin that lay lowest in PBEsol but that neither of the two could hold, and the hybrid hasn't tested any other charge. The valence-band top is the perfect cell's highest level, moved by r²SCAN's step from its k-point to the true top, and the gap of 1.8 eV is HSE06's by our DFT code. These values leave out spin–orbit coupling, which widens the ground state's gap by 0.03 eV.", "The defect is neutral at every Fermi level, with no level found in the gap. No positive state was found to be stable in the gap. No negative state was found to be stable in the gap.", "Counting from the valence-band top, the study from r²SCAN's energies, in the same gap, has no level in the gap.", "At a charge of 0, it has 2 O at 2.07 Å, where Ag had 2 O at 2.15 Å.", "Where Au has a partly filled d or f shell, its levels are less sure, since its structures and spins come from semilocal functionals, and a hybrid too can misplace such a shell. No run was made at a negative charge, since the search stops where PBEsol shows no level of the defect's own for more electrons, so such a state isn't ruled out.", "The remaining notes are on the crystal's structure and ground state.", "Only estimates put some other structures of this formula higher, so one may still be lower. They rest partly on a stored DFT result in VASP's r²SCAN, shifted by a fit to the scale of our DFT code's r²SCAN, and partly on a structure that a learned potential relaxed, and DFT didn't."], "on_the_method": {"known_error": "This sort of defect wasn't checked systematically, but donors' levels deeper than 0.1 eV were 0.3 eV from measured ones on average, and anion vacancies' 0.5 eV."}}, "run_times": {"this_property": ["Our DFT code, r²SCAN single point (8 atoms, 90 k-points): 6 s on 4 vCPUs (AMD EPYC).", "Our DFT code, HSE06 single point with band energies (8 atoms, 147 k-points, bands at 3 k-points): 68 s on 16 vCPUs (AMD EPYC).", "Our DFT code, r²SCAN single point with band energies (8 atoms, 160 k-points, bands at 4 k-points): 8 s on 4 vCPUs (AMD EPYC).", "Our DFT code, r²SCAN DFPT Γ-point phonons, permittivity and Born charges with their ground state (8 atoms, 210 k-points, further k-points of its own for the field's response): 49 s on 16 vCPUs (AMD EPYC).", "pydefect, finite-size charge corrections, 8 runs: 2 to 3 s each on 4 vCPUs (AMD EPYC), summing to 18 s.", "Its runs, timed or not, include those on the perfect crystal, and the semilocal search for the defect's structures."]}}